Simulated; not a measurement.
{"formula": "NiIr3", "space_group": "Pmmm", "property": "magnetic ordering temperature, exchange couplings and magnons", "method": {"name": "r²SCAN linear response, with a classical Monte Carlo", "program": "The DFT code and UppASD 6.0.2"}, "notes": ["The spins are turned slightly, with all the electrons free to relax, and the energy is mapped on E = −Σ J e·e over pairs of unit vectors, so a positive J favours parallel spins.", "The model leaves out anisotropy, which can hold a collinear order against a small gain.", "The Curie–Weiss temperature is much rougher than an ordering temperature, and can have the wrong sign where couplings compete.", "A coupling's neighbours are the number of such pairs that an atom of its first site has, on average.", "An element's sites are numbered as they come in the structure.", "The values leave out spin–orbit coupling."], "caution": "Some of these results are doubtful; see the notes after them.", "values": {"neel_temperature_K": null, "mean_field_temperature_K": null, "curie_weiss_temperature_K": 41, "model_keeps_the_order": false, "magnon_bandwidth_meV": null, "mean_spins_with_what_they_induce_μB": {"Ni": 0.63}, "chief_couplings": [{"pair": "Ni–Ni", "distance_Å": 2.7, "neighbours": 2, "spins": "opposed", "J_meV": 0.01}, {"pair": "Ni–Ni", "distance_Å": 3.74, "neighbours": 2, "spins": "parallel", "J_meV": 0.0}, {"pair": "Ni–Ni", "distance_Å": 4.61, "neighbours": 4, "spins": "opposed", "J_meV": 0.86}, {"pair": "Ni–Ni", "distance_Å": 5.31, "neighbours": 2, "spins": "parallel", "J_meV": 2.37}, {"pair": "Ni–Ni", "distance_Å": 5.4, "neighbours": 2, "spins": "parallel", "J_meV": 0.74}, {"pair": "Ni–Ni", "distance_Å": 6.5, "neighbours": 4, "spins": "parallel", "J_meV": 0.62}, {"pair": "Ni–Ni", "distance_Å": 7.95, "neighbours": 4, "spins": "opposed", "J_meV": -0.31}, {"pair": "Ni–Ni", "distance_Å": 9.56, "neighbours": 8, "spins": "opposed", "J_meV": -0.26}, {"pair": "Ni–Ni", "distance_Å": 10.64, "neighbours": 8, "spins": "parallel", "J_meV": 0.71}]}, "structure": {"cell": {"a": 2.698, "b": 3.738, "c": 5.311}, "sites": [["Ni", "1a", 0, 0, 0], ["Ir", "1c", 0, 0, 0.5], ["Ir", "2t", 0.5, 0.5, 0.2435]], "relaxed_in": "r²SCAN", "starting_structure": "a calculated one from the Alexandria database"}, "ground_state": {"method": "r²SCAN", "program": "dft", "energy_above_hull_meV_per_atom": 25, "magnetic_order": "antiferromagnetic"}, "notes_on_the_results": {"notes": ["In this calculation it is a metal. The moment on Ir1 (0.19 μB) counts as induced, and not as a spin. Induced moments are by Hirshfeld's partitioning.", "All of one atom's couplings add up to: Ni +17.2 meV. In such a sum each counts as positive where it favours this order. The model fades them out between 12 and 24 Å, and each sum is of the faded ones, though the chief couplings are given whole. In the model, parallel spins lie 3.3 meV per spin above this order, with the structure held.", "Cooled in UppASD, the model ends in another collinear order, 0.65 meV per spin below this order. That gain is 7.0% of the cooled state's energy. In that state the Ni–Ni pairs at 4.61 Å that are opposed in this order have a mean cosine of +1.00, and the Ni–Ni pairs at 6.50 Å that are parallel in this order have a mean cosine of −1.00.", "In a classical Monte Carlo (UppASD) the cooled state orders at 65 K, against 72 K in mean field. Since that state isn't the collinear order that was calculated, neither of its temperatures is given as a value. Couplings from small turns may not hold so far from the calculated order, so they suggest only that turning some spins would lower it. Moments this small change their size as they turn, which the model leaves out, so the temperatures may be wrong by a factor of two or more.", "The response is on a k-mesh of 1,024 points, with a smearing of 0.1 eV.", "A metal's distant couplings converge slowly. In our test on 142 metals of up to 16 atoms, by the force theorem, a k-mesh 1.5 times as fine, with the couplings faded out by 36 Å, changed the mean-field temperature by a median 1%. It changed those stiffnesses and magnon speeds that we would give as values by a median 3%, and one in ten by over 14%, and it reversed the order's stability against small turns in 9 of the metals.", "The remaining notes are on the crystal's structure and ground state.", "Another structure of this formula, one from the Materials Project in space group I4/mmm, lies 6 meV per atom below the crystal.", "DFT often gives a metal weak moments that the real one lacks, so this one's may not be real."]}, "run_times": {"this_property": ["r²SCAN single point (8 atoms, 175 k-points, spin-polarised, light settings): 9 s on 4 vCPUs (AMD EPYC).", "r²SCAN single point with exchange couplings (8 atoms, 1,024 k-points, spin-polarised): 9.6 min on 16 vCPUs (Intel Xeon).", "UppASD, classical Heisenberg Monte Carlo temperature scan with the model's ground state (2 spins and 1,072 couplings per cell, supercells of some thousands of spins): 8.6 min on 2 vCPUs (AMD EPYC).", "Together these used 2.9 vCPU-hours."]}}